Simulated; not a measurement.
{"material": "amorphous Sb₃₉Ge₅Se₅₆", "nominal_atomic_percent": {"Ge": 5.0, "Sb": 39.0, "Se": 56.0}, "how_its_cells_were_made": "A learned potential (a NEP) cooled 6 melts of about 100 atoms (starting temperature 1200 K) at 0.7 K/ps, under 0.3 GPa, and another, PET-MAD, annealed them. VASP, in r²SCAN+rVV10 without spin, then relaxed each glass's atoms and volume at 0 K. The melts were cooled under a load, which was chosen to bring six trial glasses near their measured densities. So fast a quench leaves more disorder than a real glass has, and the composition may really crystallise or unmix.", "cell": "Number 1 of 5. One cell's values scatter about the glass's.", "atoms_in_the_cell": {"Ge": 5, "Sb": 38, "Se": 55}, "structure": {"method": "A learned potential's quench, last relaxed in r²SCAN+rVV10 by our DFT code.", "cubic_cell_side_angstrom": 14.429, "positions_angstrom": {"Ge": [[2.94, 6.5, 4.14], [6.33, 1.57, 9.3], [11.05, 10.1, 0.36], [6.04, 1.18, 6.16], [5.36, 8.67, 10.22]], "Sb": [[1.21, 12.71, 5.52], [1.0, 9.2, 7.63], [10.59, 5.64, 4.84], [5.01, 8.12, 3.67], [1.48, 3.22, 5.66], [10.35, 10.7, 8.08], [6.82, 0.45, 2.23], [11.18, 13.64, 0.59], [2.77, 4.41, 13.51], [5.13, 2.74, 1.61], [13.02, 1.53, 2.87], [7.5, 11.78, 11.08], [6.82, 6.92, 5.66], [10.89, 6.03, 10.62], [14.21, 13.86, 11.47], [14.25, 6.62, 6.36], [6.74, 4.65, 3.05], [1.63, 10.61, 10.7], [10.01, 13.39, 4.03], [14.01, 7.81, 12.65], [4.87, 12.5, 4.14], [8.58, 4.37, 0.8], [13.73, 3.8, 11.58], [12.72, 10.29, 11.42], [3.22, 7.36, 13.93], [1.2, 13.54, 1.42], [4.14, 12.61, 13.14], [2.77, 1.84, 10.25], [10.02, 14.29, 6.81], [0.09, 6.19, 2.23], [11.34, 6.56, 0.36], [3.7, 11.81, 6.73], [5.74, 5.32, 10.12], [7.57, 10.05, 13.46], [7.95, 10.21, 4.22], [8.89, 3.92, 7.94], [13.65, 0.94, 7.77], [8.55, 1.34, 13.38]], "Se": [[8.75, 7.23, 3.87], [10.45, 10.86, 4.48], [12.87, 1.17, 0.24], [5.74, 6.68, 1.67], [13.84, 4.29, 4.59], [12.83, 11.61, 0.06], [2.6, 4.42, 10.86], [4.58, 7.12, 8.61], [11.98, 7.69, 5.62], [5.36, 3.03, 7.65], [8.82, 6.85, 14.31], [12.58, 1.03, 10.13], [3.32, 9.27, 6.41], [3.63, 14.16, 0.74], [6.37, 14.05, 7.96], [0.45, 3.27, 8.06], [1.97, 7.82, 11.64], [9.92, 12.15, 10.21], [6.31, 3.67, 13.91], [4.23, 10.77, 10.2], [11.67, 8.54, 2.02], [6.86, 13.96, 14.12], [1.17, 1.26, 2.9], [11.63, 1.86, 6.38], [10.7, 9.05, 12.65], [7.25, 9.31, 6.54], [11.96, 12.64, 7.42], [0.88, 7.82, 4.23], [0.2, 4.59, 13.93], [13.57, 6.27, 10.42], [10.35, 14.06, 12.59], [7.84, 1.84, 4.84], [9.13, 1.53, 1.56], [1.98, 11.78, 3.21], [11.23, 4.08, 12.4], [11.2, 4.8, 2.41], [5.13, 1.36, 11.31], [12.66, 13.47, 3.56], [11.33, 4.53, 8.55], [1.49, 1.22, 12.4], [7.33, 12.54, 5.26], [5.23, 10.6, 0.04], [1.1, 8.25, 0.81], [12.17, 9.09, 9.15], [1.73, 11.56, 13.19], [4.19, 0.56, 4.79], [5.64, 7.1, 12.05], [1.28, 13.05, 9.52], [2.41, 4.94, 2.39], [7.59, 9.43, 9.93], [14.16, 10.64, 5.96], [8.5, 2.28, 9.95], [9.03, 11.27, 0.88], [8.1, 6.09, 9.16], [2.93, 5.36, 6.24]]}}, "density": {"method": "The volume that VASP's r²SCAN+rVV10 gave after the learned potential's quench.", "known_error": "It was about 4% under the measured density in 32 chalcogenide glasses and films.", "g_per_cm3": 5.16}, "thermal_conductivity": {"method": "Calculated by the harmonic theory of Allen and Feldman, in r²SCAN+rVV10 without spin, by our plane-wave PAW DFT code. That relaxed the cell's atoms again at its volume, to 0.003 eV/Å, and found its force constants by perturbation theory, at 300 eV and Γ. They were interpolated to 4×4×4 wavevectors, with the long-ranged forces of the Born charges. A mode's diffusivity sums its couplings to the others by the heat flux, and we gave that sum's delta function a Gaussian's standard deviation of 0.34 meV, which is four spacings of the lower half of the modes. The modes have Bose–Einstein statistics, and the structure is frozen at every temperature. Anharmonicity, the long free paths of sound waves, any electrons' heat and a film's interfaces are left out.", "known_error": "It usually reads low, and it failed its check on changes. For about 35 chalcogenide glasses and films at room temperature, it gave a median of about 0.75 of the measured value, and 0.6 to 1.15 for eight in ten. Most bulk selenides read about 0.7, as did Ge₂Sb₂Te₅, the best-measured film, while one laboratory's films and two Te-rich glasses mostly read high. It followed the changes among bulk Ge–Ga–Se glasses, but among like tellurides it did worse than assuming none. Other temperatures are unchecked, and many such glasses soften or crystallise below 600 K.", "at_300_k_w_per_m_k": 0.159, "along_x_y_and_z_at_300_k_w_per_m_k": [0.183, 0.156, 0.139], "by_temperature_w_per_m_k": {"100 K": 0.142, "150 K": 0.152, "200 K": 0.156, "250 K": 0.158, "300 K": 0.159, "400 K": 0.16, "500 K": 0.161, "600 K": 0.161}}, "dielectric_response": {"method": "Perturbation theory in r²SCAN+rVV10 by our DFT code, on one shifted k-point, with the ions' part from the harmonic modes at Γ. One soft mode can dominate that part in a cell.", "known_error": "These weren't checked against measurements, and defect levels in a quenched cell's gap can inflate them. In 99 chalcogenide cells the electronic constant was a median 6% above that of a method in VASP, and the static one 9%. In this cell, the program warned that the k-points may be too few for this response.", "electronic_dielectric_constant": 10.7, "static_dielectric_constant": 22.8, "mean_born_charges_e": {"Ge": 2.56, "Sb": 2.44, "Se": -1.92}}, "notes_on_the_results": {"remarks": ["One melt gave no relaxation. The relaxation stalled."]}, "run_times": ["r²SCAN+rVV10 relaxation, perturbation theory with a field and Allen–Feldman sums in our DFT code (98 atoms): 962 s on 16 vCPUs (AMD EPYC)."]}